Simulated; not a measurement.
{"formula": "BaVSe3", "space_group": "P2_1/m", "property": "magnetic ground state among collinear orders", "method": {"name": "r²SCAN+rVV10", "program": "dft", "known_error": "On insulators without a U in our tests, it told rightly whether a magnet has a net moment or is an antiferromagnet in 124 of 135, missed measured ordered moments by 0.4 μB on average, and gave an order to 9 of 22 that really have none. Its competing phases and elements may have used any of our builds. Put on one zero, their energies agreed within 0.13 meV per atom in nine of ten, but about one magnetic run in fifty ended in another state."}, "notes": ["The moments are spins alone, and a site's is that within a sphere whose radius is about 0.4 of its atom's shortest bond.", "A label such as Se2 counts that element's sites, in the structure's order.", "Without a U, the gap in r²SCAN+rVV10 of a compound with moments on an open d shell can be several times too narrow."], "caution": "Some of these results are doubtful; see the notes after them.", "structure": {"cell": {"a": 6.44, "b": 6.765, "c": 6.656, "beta": 109.94}, "sites": [["Ba", "2e", 0.2121, 0.25, 0.3044], ["V", "2e", 0.5817, 0.25, 0.9509], ["Se", "2e", 0.8565, 0.25, 0.8116], ["Se", "4f", 0.3257, 0.5071, 0.7521]], "relaxed_in": "r²SCAN+rVV10", "starting_structure": "a calculated one from the Alexandria database"}, "values": {"magnetic_order": "ferromagnetic", "kind_of_order_is_decided_in_this_method": false, "net_moment_μB_per_formula_unit": 1.0, "magnetisation_T": 0.085, "site_moments_μB": {"V": 1.08, "Se2": -0.06, "Se1": -0.08}, "list_of_orders": [{"order": "spins opposed in none of the V–V pairs at 3.67 Å, none at 6.20 Å and all at 6.65 Å", "energy_meV_per_magnetic_atom": -0.1}, {"order": "parallel spins", "energy_meV_per_magnetic_atom": 0}, {"order": "spins opposed in none of the V–V pairs at 3.67 Å, all at 6.20 Å and none at 6.65 Å", "energy_meV_per_magnetic_atom": 0.9}, {"order": "spins opposed in none of the V–V pairs at 3.67 Å, all at 6.20 Å and all at 6.65 Å", "energy_meV_per_magnetic_atom": 1.1}, {"order": "spins opposed in all of the V–V pairs at 3.67 Å, all at 6.20 Å and half at 6.65 Å", "energy_meV_per_magnetic_atom": 51}]}, "ground_state": {"method": "r²SCAN+rVV10", "program": "dft", "energy_above_hull_meV_per_atom": 26}, "notes_on_the_results": {"notes": ["By their coarse meshes of k-points, the list's energies can be several meV off.", "The crystal's relaxation began in space group P2_1/c with 20 atoms in the primitive cell, and ended within 0.03 Å of the higher symmetry of space group P2_1/m.", "The crystal lies 26 meV per atom above another structure of this formula, one from the Materials Project in space group Cmc2_1.", "Another structure of this formula, a measured one (COD 1521756) in space group P6_3/mmc, lies 12 meV per atom below the crystal.", "The magnetic order is undecided, since the lowest states are too close to rank with confidence. One of them has opposed spins and no net moment, and the values are for another.", "No state is clearly lower than this one, of those found from 16 collinear starts. The list's distances and energies, per V, are from rougher runs with fewer k-points, on the structure relaxed from parallel spins. With the two compared states relaxed and with the full k-points, the best other state lies 0.1 meV per V lower. That is so slight that parallel spins are shown by convention. The gap depends on the order: in r²SCAN+rVV10 and on the same k-points, another state, with opposed spins and no net moment, has a gap that is 0.09 eV wider. In the rougher runs, an opposed order at +1.1 meV per V has a gap in r²SCAN+rVV10 that is 0.18 eV wider than parallel spins'. The list leaves out further states, from +22 up."]}}